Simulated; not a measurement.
{"formula": "HfV2", "space_group": "Fd-3m", "property": "sound speeds, the Debye temperature, and rough estimates of the thermal conductivity", "method": {"name": "Christoffel's equation for sound, starting from the crystal as relaxed in vdW-DF-cx", "program": "VASP 6.6.1", "run_in": "vdW-DF-cx", "by_quantity": ["Debye temperature, longitudinal speed of sound, transverse speed of sound: vdW-DF-cx, from the elastic constants"], "in_general": "The elastic constants, from strained cells in the ground state's own method, give the speeds and the Debye temperature. Cahill's model gives the conductivity of a glass, and Slack's formula a rough one for the crystal, with no scattering calculated and the anharmonicity guessed from Poisson's ratio. In our test on 51 measured crystals, with r²SCAN's elastic constants, Slack's was typically off by a factor of 2.6, either way. The ground state's own program gives the stresses. Our own scripts fit the elastic constants to them, and apply the published formulas."}, "structure": {"origin_choice": 2, "cell": {"a": 7.224}, "sites": [["Hf", "8a", 0.125, 0.125, 0.125], ["V", "16d", 0.5, 0.5, 0.5]], "relaxed_in": "vdW-DF-cx", "starting_structure": "a measured one from the Crystallography Open Database"}, "values": {"longitudinal_sound_speed_of_a_polycrystal_in_km/s": 4.03, "shear_sound_speed_of_a_polycrystal_in_km/s": 0.6, "Debye_mean_of_the_sound_speeds_in_km/s": 0.68, "highest_sound_speed_in_any_direction_in_km/s": 4.06, "lowest_sound_speed_in_any_direction_in_km/s": 0.51, "acoustic_impedance_of_a_polycrystal_in_MRayl": 39.8, "Debye_temperature_from_the_elastic_constants_in_K": 81, "least_lattice_thermal_conductivity_at_300_K_by_Cahill's_model_in_W/(m_K)": 0.43, "lattice_thermal_conductivity_at_300_K_by_Slack's_formula_in_W/(m_K)": null}, "notes_on_the_results": {"notes": ["Sound, from the elastic constants by VASP's vdW-DF-cx: in a polycrystal 4.03 km/s lengthwise and 0.60 in shear, from a bulk modulus of 155 GPa, a shear modulus of 3.6 GPa and a density of 9.88 g/cm³. Its acoustic impedance is 39.8 MRayl.", "The three waves' speeds in km/s are 4.06, 0.51 and 0.51 along a. Over all directions they range from 0.51 to 4.06.", "Debye temperature: 81 K, from a mean speed of 0.68 km/s, which is over the single crystal's directions and weights the slowest waves most.", "Cahill's model gives 0.43 W/(m K) at 300 K for the conductivity that its lattice would have as a glass, which is roughly the least that it could have.", "In vdW-DF-cx it is a metal, whose electrons carry and scatter heat, so Slack's estimate is left out."]}, "run_times": {"this_calculation": ["The learned potential PET-OMat, finite-difference Hessian to precondition DFT's relaxation, 2 runs (6 atoms): 9 to 10 s each on 4 vCPUs (Intel Xeon).", "VASP, vdW-DF-cx relaxation in a fixed cell for the elastic constants, 2 runs (6 atoms, 13×13×13 k-mesh, 3 steps): 9.2 to 10 min each on 16 vCPUs (AMD EPYC).", "Together these used 5.2 vCPU-hours."]}}